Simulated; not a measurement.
{"material": "amorphous Si₆₅Al₃₀B₅ oxynitride with 56% N", "nominal_atomic_percent": {"Al": 12.37, "B": 2.06, "N": 32.91, "O": 25.86, "Si": 26.8}, "how_its_cells_were_made": "The learned potential PET-MAD-S 1.6 cooled 6 melts of about 97 atoms (starting temperature 3900 to 4400 K) at 110 to 120 K/ps, with its pressure corrected to DFT's, to 45% of their starting temperature, and then to 300 K in a few ps. VASP, in r²SCAN+rVV10 without spin, then relaxed each glass's atoms and volume at 0 K. Springs kept the hot anions from pairing. So fast a quench leaves more disorder than a real glass has, and the composition may really crystallise or unmix.", "cell": "Number 4 of 6. One cell's values scatter about the glass's.", "atoms_in_the_cell": {"Al": 12, "B": 2, "N": 32, "O": 25, "Si": 26}, "structure": {"method": "A learned potential's quench, last relaxed in r²SCAN+rVV10 by our DFT code.", "cubic_cell_side_angstrom": 10.586, "positions_angstrom": {"Al": [[3.32, 10.51, 5.68], [3.16, 0.8, 0.91], [10.1, 1.69, 0.01], [5.18, 8.66, 6.84], [6.67, 4.72, 3.07], [10.39, 7.75, 7.39], [4.38, 7.78, 4.0], [3.88, 5.03, 2.71], [2.34, 2.31, 6.63], [7.47, 8.78, 3.12], [2.22, 8.7, 2.83], [2.03, 5.87, 9.58]], "B": [[4.43, 7.66, 9.44], [3.45, 1.92, 9.38]], "N": [[9.61, 9.39, 7.19], [10.44, 5.39, 4.81], [5.64, 8.59, 2.96], [3.21, 7.02, 2.7], [2.14, 1.62, 2.33], [5.04, 4.51, 9.33], [4.61, 7.69, 0.32], [10.03, 8.79, 0.46], [0.08, 6.72, 9.12], [4.79, 4.63, 6.86], [3.42, 2.49, 8.08], [1.36, 8.96, 8.62], [4.56, 10.29, 1.41], [4.9, 7.29, 5.65], [3.11, 1.71, 5.09], [5.31, 4.41, 1.76], [3.27, 7.08, 8.81], [8.64, 7.35, 3.23], [7.68, 9.78, 4.78], [9.88, 6.11, 1.1], [3.93, 2.34, 0.05], [3.39, 9.53, 4.03], [7.25, 3.42, 7.92], [1.31, 7.07, 6.64], [0.11, 0.69, 9.12], [0.41, 8.57, 2.84], [10.21, 0.75, 1.66], [7.29, 9.1, 1.2], [8.64, 4.64, 10.13], [10.53, 3.21, 1.09], [8.13, 7.49, 9.62], [5.44, 8.26, 8.65]], "O": [[2.87, 5.52, 5.31], [1.15, 3.75, 6.09], [1.95, 9.85, 1.33], [8.21, 4.21, 2.32], [9.06, 7.37, 5.88], [1.79, 7.51, 0.39], [1.88, 0.57, 7.0], [6.98, 6.04, 7.83], [9.12, 3.19, 5.86], [6.84, 1.9, 5.59], [8.22, 10.14, 9.38], [7.11, 8.51, 7.04], [6.61, 2.88, 0.02], [7.62, 5.31, 4.57], [8.74, 2.02, 9.67], [5.25, 10.34, 6.06], [8.53, 1.1, 7.25], [5.08, 5.21, 4.09], [2.9, 5.41, 0.52], [2.72, 3.95, 3.37], [2.75, 0.62, 9.59], [5.65, 0.69, 3.72], [3.34, 9.09, 6.88], [2.25, 4.7, 8.35], [0.18, 2.65, 3.85]], "Si": [[9.24, 6.21, 10.03], [8.39, 8.94, 6.09], [2.45, 7.94, 7.63], [8.89, 6.28, 4.58], [5.15, 3.59, 0.26], [6.45, 0.4, 5.1], [0.32, 9.83, 1.64], [3.24, 6.93, 1.0], [7.91, 2.46, 6.68], [1.54, 0.08, 8.55], [0.48, 2.12, 2.28], [3.78, 4.15, 8.22], [9.32, 4.42, 1.19], [0.68, 8.13, 9.97], [1.35, 5.61, 5.77], [5.56, 8.89, 1.19], [7.77, 3.26, 9.57], [2.73, 2.4, 3.66], [6.1, 4.68, 7.96], [10.39, 3.67, 5.05], [8.33, 8.98, 10.48], [9.91, 7.45, 2.13], [6.93, 7.54, 8.42], [9.29, 0.13, 8.28], [4.73, 10.12, 3.06], [4.5, 5.68, 5.58]]}}, "density": {"method": "The volume that VASP's r²SCAN+rVV10 gave after the learned potential's quench.", "known_error": "It was 4% from the measured density (root mean square) in 45 oxide glasses and dense films.", "g_per_cm3": 2.69}, "thermal_conductivity": {"method": "Calculated by the harmonic theory of Allen and Feldman, in r²SCAN+rVV10 without spin, by our plane-wave PAW DFT code. That relaxed the cell's atoms again at its volume, to 0.003 eV/Å, and found its force constants by perturbation theory, at 500 eV and Γ. They were interpolated to 4×4×4 wavevectors, with the long-ranged forces of the Born charges. A mode's diffusivity sums its couplings to the others by the heat flux, and we gave that sum's delta function a Gaussian's standard deviation of 1.7 meV, which is four spacings of the lower half of the modes. The modes have Bose–Einstein statistics, and the structure is frozen at every temperature. Anharmonicity, the long free paths of sound waves, any electrons' heat and a film's interfaces are left out.", "known_error": "It usually reads low, and it failed its check on films. For about 55 bulk oxide glasses at room temperature, it gave a median 0.8 of the measured value, and 0.65 to 1.1 for eight in ten. About a quarter of those were measured as diffusivities, which we multiplied by our own heat capacities. For 19 oxide and nitride films the median was 0.8 too, but that range was 0.5 to 1.6, and it predicted the changes between one laboratory's films no better than assuming none. In–Zn and In–Ga–Zn oxides read 0.45 to 0.75, and no oxide of Hf or Zr could be checked. Other temperatures are nearly unchecked, and the cold values can be much lower still, as Si₃N₄'s was at 100 K.", "at_300_k_w_per_m_k": 1.16, "along_x_y_and_z_at_300_k_w_per_m_k": [1.15, 1.13, 1.19], "by_temperature_w_per_m_k": {"100 K": 0.463, "150 K": 0.717, "200 K": 0.909, "250 K": 1.05, "300 K": 1.16, "400 K": 1.3, "500 K": 1.38, "600 K": 1.44}}, "dielectric_response": {"method": "Perturbation theory in r²SCAN+rVV10 by our DFT code, on a shifted 2×2×2 mesh, with the ions' part from the harmonic modes at Γ. One soft mode can dominate that part in a cell.", "known_error": "These weren't themselves checked against measurements. In 356 oxide cells both constants were a median 2% above those of a method in VASP, whose static constant erred by about 25% against measured oxides. That one was 1.6 to 1.8 times too high for five of nine films with much La or Zr, and only 0.4 to 0.6 of the four highest measured constants, those of Nb₂O₅, SrTa₂O₆, LaLuO₃ and a bismuth borate.", "electronic_dielectric_constant": 3.19, "static_dielectric_constant": 7.06, "mean_born_charges_e": {"Al": 2.74, "B": 1.92, "N": -2.2, "O": -1.92, "Si": 3.14}}, "run_times": ["r²SCAN+rVV10 relaxation, perturbation theory with a field and Allen–Feldman sums in our DFT code (97 atoms): 327 s on 16 vCPUs (AMD EPYC)."]}